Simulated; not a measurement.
{"formula": "DyAgSe2", "space_group": "I4_1md", "property": "surface energy and band edges", "of": {"face": "(1 0 5)", "terminations": ["half a plane of Se, with Ag at 0.22 Å beneath it as cut", "half a plane of Se, with Ag at 0.34 Å beneath it as cut"]}, "method": {"name": "r²SCAN on a slab", "program": "our DFT code"}, "notes": ["The cut leaves half of one plane on each side, and a face that ends in a whole plane can have very different values.", "The cut breaks 7.5 Dy–Se (2.83 to 2.88 Å) and 6.3 Ag–Se (2.84 to 2.91 Å) bonds per nm², for the two new faces together.", "The slab's two sides differ, so its energy and stress are their means, and any pair of numbers is in the order of the terminations.", "The slab is bare and stoichiometric. A learned potential (PET-OMat) chose its cut.", "The remaining notes are on the crystal's structure and ground state.", "A real form can lie above another if it is made at high pressure or temperature. DFT can also misrank two forms, as r²SCAN puts rutile above anatase, and hcp Co above bcc.", "Dy is calculated as trivalent, with its 4f electrons held in the core, so their moment and levels are left out. Its PAW file is pslibrary's, regenerated with an added f projector that was set by agreement with VASP.", "r²SCAN puts Cu's and Ag's filled d levels too high, so such a compound's gap is typically 0.6 to 1.1 eV too narrow, and can close."], "caution": "Some of these results are doubtful; see the notes after them.", "structure": {"cell": {"a": 5.655, "c": 12.314}, "sites": [["Ag", "4a", 0, 0, 0], ["Dy", "4a", 0, 0, 0.4644], ["Se", "4a", 0, 0, 0.2303], ["Se", "4a", 0, 0, 0.6951]], "relaxed_in": "r²SCAN", "starting_structure": "a calculated one from the Materials Project", "slab": {"atoms": 128, "thickness_A": 18.1, "surface_cell": {"a": 11.31, "b": 15.68, "gamma": 100.4}}}, "values": {"mean_surface_energy_J_per_m2": null, "ionisation_energy_eV": null, "electron_affinity_eV": null}, "ground_state": {"method": "r²SCAN", "program": "our DFT code", "energy_above_hull_meV_per_atom": 37, "magnetic_order_without_4f_moments": "none"}, "notes_on_the_results": {"notes": ["As cut, the slab has an electric field inside, from a polar cut or from charge that passes between its sides, and it wasn't relaxed. Another termination of this face needn't have one. Such a field tilts a slab's levels, and makes its energy depend on its thickness. So its figures are unreliable, and none is given as a value.", "The remaining notes are on the crystal's structure and ground state.", "The crystal lies 37 meV per atom above another structure of this formula, one built by analogy with a form of DyAgTe₂, in space group P-42_1m."], "on_the_method": {"known_error": "None applies, since it gives no value."}}, "run_times": {"this_property": ["The learned potential PET-OMat, first guess at the structure, which DFT may not use (8 atoms): 11 s on 4 vCPUs (AMD EPYC).", "The learned potential PET-OMat, screening and relaxations of candidate slabs, 5 runs (at most 128 atoms): from 53 s (1 face) to 7.2 min (13 faces) on 16 vCPUs, summing to 16 min.", "Our DFT code, r²SCAN single point, 16 runs: from 14 s (32 atoms, 16 k-points, cell with vacuum) to 13 min (48 atoms, 50 k-points, cell with vacuum) on 16 vCPUs, summing to 71 min.", "Our DFT code, r²SCAN single point, 10 runs: from 19 s (8 atoms, 80 k-points) to 4.9 min (8 atoms, 1,000 k-points) on 4 vCPUs (Intel Xeon), summing to 11 min.", "Our DFT code, r²SCAN relaxation in a fixed cell, 2 runs (6 k-points, cell with vacuum): 39 s (32 atoms, 6 steps) and 46 s (48 atoms, 8 steps) on 16 vCPUs.", "Our DFT code, r²SCAN single point with band energies (48 atoms, 8 k-points, bands at 18 k-points, cell with vacuum): 80 s on 16 vCPUs (AMD EPYC).", "Our DFT code, r²SCAN single point with band energies, 2 runs (8 atoms, bands at 1 k-point): 10 s (32 k-points) and 11 s (75 k-points) on 4 vCPUs (Intel Xeon).", "Our DFT code, HSE06 single point with band energies (8 atoms, 75 k-points, bands at 2 k-points): 45 s on 16 vCPUs (AMD EPYC).", "Our DFT code, HSE06 single point (32 atoms, 3 k-points, cell with vacuum): 6.8 min on 16 vCPUs (AMD EPYC).", "Together these used 27 vCPU-hours.", "These runs were for 8 cuts of its faces together."]}}